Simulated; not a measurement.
{"series": "β-Hydride elimination from NEt2 in M(NEt2)2, in the gas", "what_changes": "the central atom, M", "about": "These values are gathered from the members' own records, and the series may have further members that aren't given here. A pair of members is compared in the methods that have both. The methods disagree on it if two put it in opposite orders, each by more than any stated margin, and it's otherwise too close to tell if one is within that margin. Signs are counted likewise. A percentage is null where the mean size is within the margin. Agreement between methods doesn't show that they're right.", "quantities": [{"quantity": "the reaction's enthalpy at 298 K, in kJ/mol", "methods_and_checks": ["Single points, in Gaussian bases, on PBE0-D3(BJ) structures, with shared vibrational and spin–orbit terms. CCSD(T) is in a triple-zeta basis, with MP2's correction to quadruple zeta. A member may never have been made. The check that follows covers only the members that are marked as within it. On 16 measured enthalpies of reductive elimination (of H2, CH4, SiH4 or a halogen, mostly from groups 13 and 14), ωB97M-V is off by a mean of 11 kJ/mol (3.7%), and passes the marks that were set beforehand."], "members": [{"member": "Be(NEt2)2", "ωB97M-V": 169.0, "PBE0-D3(BJ)": 179.5, "r²SCAN-D4": 171.4, "ωB97M(2)": 168.0, "CCSD(T)": 170.0}, {"member": "Mg(NEt2)2", "ωB97M-V": 127.2, "PBE0-D3(BJ)": 138.6, "r²SCAN-D4": 133.3, "ωB97M(2)": 128.3, "CCSD(T)": 132.8}, {"member": "Ca(NEt2)2", "ωB97M-V": 152.7, "PBE0-D3(BJ)": 167.4, "r²SCAN-D4": 164.5, "ωB97M(2)": 157.4, "CCSD(T)": 161.6}, {"member": "Sr(NEt2)2", "ωB97M-V": 151.1, "PBE0-D3(BJ)": 164.4, "r²SCAN-D4": 161.0, "ωB97M(2)": 156.7, "CCSD(T)": 162.1}, {"member": "Ba(NEt2)2", "ωB97M-V": 153.3, "PBE0-D3(BJ)": 164.1, "r²SCAN-D4": 160.2, "ωB97M(2)": 158.3, "CCSD(T)": 156.9}, {"member": "Zn(NEt2)2", "ωB97M-V": 85.2, "PBE0-D3(BJ)": 94.8, "r²SCAN-D4": 89.4, "ωB97M(2)": 90.3, "CCSD(T)": 97.7}, {"member": "Cd(NEt2)2", "ωB97M-V": 53.5, "PBE0-D3(BJ)": 62.2, "r²SCAN-D4": 57.2, "ωB97M(2)": 58.3, "CCSD(T)": 59.0}, {"member": "Ge(NEt2)2", "ωB97M-V": 112.0, "PBE0-D3(BJ)": 119.5, "r²SCAN-D4": 114.7, "ωB97M(2)": 115.1, "CCSD(T)": 112.5}, {"member": "Sn(NEt2)2", "ωB97M-V": 100.5, "PBE0-D3(BJ)": 107.4, "r²SCAN-D4": 104.6, "ωB97M(2)": 105.1, "CCSD(T)": 103.4}, {"member": "Pb(NEt2)2", "ωB97M-V": 78.0, "PBE0-D3(BJ)": 86.7, "r²SCAN-D4": 84.1, "ωB97M(2)": 85.4, "CCSD(T)": 82.8}, {"member": "S(NEt2)2", "note": "ωB97M-V's barrier is 27 kJ/mol above CCSD(T)'s 222 (both electronic), so the main value is unsure.", "ωB97M-V": 36.2, "PBE0-D3(BJ)": 44.7, "r²SCAN-D4": 35.3, "ωB97M(2)": 35.5, "CCSD(T)": 31.5}, {"member": "Se(NEt2)2", "note": "ωB97M-V's barrier is 26 kJ/mol above CCSD(T)'s 211 (both electronic), so the main value is unsure.", "ωB97M-V": 30.9, "PBE0-D3(BJ)": 38.1, "r²SCAN-D4": 31.1, "ωB97M(2)": 34.1, "CCSD(T)": 30.6}, {"member": "Te(NEt2)2", "ωB97M-V": 46.5, "PBE0-D3(BJ)": 54.1, "r²SCAN-D4": 46.9, "ωB97M(2)": 51.0, "CCSD(T)": 48.5}], "agreement": {"margin": 4.0, "all methods": {"on_each_member's_sign": {"agree": 13, "disagree": 0}, "on_each_pair's_order": {"agree": 74, "disagree": 0, "too_close_to_tell": 4}}, "PBE0-D3(BJ) against ωB97M-V": {"on_each_member's_sign": {"agree": 13, "disagree": 0}, "on_each_pair's_order": {"agree": 75, "disagree": 0, "too_close_to_tell": 3}, "mean_difference": 9.65, "mean_absolute_difference_as_percent_of_the_mean_size": 9.7, "mean_absolute_difference_in_changes_between_members_as_percent_of_their_mean_size": 4.8}, "r²SCAN-D4 against ωB97M-V": {"on_each_member's_sign": {"agree": 13, "disagree": 0}, "on_each_pair's_order": {"agree": 75, "disagree": 0, "too_close_to_tell": 3}, "mean_difference": 4.43, "mean_absolute_difference_as_percent_of_the_mean_size": 4.6, "mean_absolute_difference_in_changes_between_members_as_percent_of_their_mean_size": 7.5}, "ωB97M(2) against ωB97M-V": {"on_each_member's_sign": {"agree": 13, "disagree": 0}, "on_each_pair's_order": {"agree": 74, "disagree": 0, "too_close_to_tell": 4}, "mean_difference": 3.65, "mean_absolute_difference_as_percent_of_the_mean_size": 3.9, "mean_absolute_difference_in_changes_between_members_as_percent_of_their_mean_size": 4.7}, "CCSD(T) against ωB97M-V": {"on_each_member's_sign": {"agree": 13, "disagree": 0}, "on_each_pair's_order": {"agree": 74, "disagree": 0, "too_close_to_tell": 4}, "mean_difference": 4.1, "mean_absolute_difference_as_percent_of_the_mean_size": 4.9, "mean_absolute_difference_in_changes_between_members_as_percent_of_their_mean_size": 9.6}}}, {"quantity": "the saddle point's enthalpy over the separate reactants at 298 K, in kJ/mol", "methods_and_checks": ["Single points, in Gaussian bases, on PBE0-D3(BJ) structures, with shared vibrational and spin–orbit terms. CCSD(T) is in a triple-zeta basis, with MP2's correction to quadruple zeta. A member may never have been made. The check that follows covers only the members that are marked as within it. A check on 9 measured activation energies (of β-hydride elimination from alkyls of B, Al and Ga, and of the decay of SiH4, Si2H6 and GeH4) missed its marks, as only 5 gave a saddle in PBE0. With ωB97M-V added for such saddles, 9 of the same cases give one, and ωB97M-V is off by a mean of 10 kJ/mol (6.3%), and most on Si2H6, whose saddle lies under its products. Its changes between like molecules are 83% off, and too few are clear for a verdict."], "members": [{"member": "Be(NEt2)2", "note": "In enthalpy the saddle lies below the separate products, so parting those takes more than this barrier.", "ωB97M-V": 159.8, "PBE0-D3(BJ)": 159.2, "r²SCAN-D4": 147.8, "ωB97M(2)": 160.9, "CCSD(T)": 160.9}, {"member": "Mg(NEt2)2", "note": "In enthalpy the saddle lies below the separate products, so parting those takes more than this barrier.", "ωB97M-V": 125.3, "PBE0-D3(BJ)": 123.3, "r²SCAN-D4": 110.4, "ωB97M(2)": 128.7, "CCSD(T)": 127.8}, {"member": "Ca(NEt2)2", "note": "In enthalpy the saddle lies below the separate products, so parting those takes more than this barrier.", "ωB97M-V": 86.4, "PBE0-D3(BJ)": 93.2, "r²SCAN-D4": 84.5, "ωB97M(2)": 90.0, "CCSD(T)": 87.5}, {"member": "Sr(NEt2)2", "note": "In enthalpy the saddle lies below the separate products, so parting those takes more than this barrier.", "ωB97M-V": 82.0, "PBE0-D3(BJ)": 94.0, "r²SCAN-D4": 85.5, "ωB97M(2)": 87.2, "CCSD(T)": 86.1}, {"member": "Ba(NEt2)2", "note": "In enthalpy the saddle lies below the separate products, so parting those takes more than this barrier.", "ωB97M-V": 81.8, "PBE0-D3(BJ)": 94.9, "r²SCAN-D4": 88.5, "ωB97M(2)": 87.8, "CCSD(T)": 86.8}, {"member": "Zn(NEt2)2", "ωB97M-V": 177.5, "PBE0-D3(BJ)": 175.0, "r²SCAN-D4": 165.5, "ωB97M(2)": 179.3, "CCSD(T)": 175.4}, {"member": "Cd(NEt2)2", "ωB97M-V": 172.3, "PBE0-D3(BJ)": 171.1, "r²SCAN-D4": 161.5, "ωB97M(2)": 175.2, "CCSD(T)": 174.4}, {"member": "Ge(NEt2)2", "ωB97M-V": 134.9, "PBE0-D3(BJ)": 127.8, "r²SCAN-D4": 117.0, "ωB97M(2)": 137.6, "CCSD(T)": 135.7}, {"member": "Sn(NEt2)2", "ωB97M-V": 116.8, "PBE0-D3(BJ)": 115.2, "r²SCAN-D4": 106.0, "ωB97M(2)": 122.5, "CCSD(T)": 121.5}, {"member": "Pb(NEt2)2", "ωB97M-V": 108.7, "PBE0-D3(BJ)": 107.4, "r²SCAN-D4": 99.3, "ωB97M(2)": 114.9, "CCSD(T)": 112.2}, {"member": "S(NEt2)2", "note": "ωB97M-V's barrier is 27 kJ/mol above CCSD(T)'s 222 (both electronic), so the main value is unsure.", "ωB97M-V": 231.2, "PBE0-D3(BJ)": 201.1, "r²SCAN-D4": 169.4, "ωB97M(2)": 217.8, "CCSD(T)": 204.3}, {"member": "Se(NEt2)2", "note": "ωB97M-V's barrier is 26 kJ/mol above CCSD(T)'s 211 (both electronic), so the main value is unsure.", "ωB97M-V": 221.0, "PBE0-D3(BJ)": 187.1, "r²SCAN-D4": 160.6, "ωB97M(2)": 207.8, "CCSD(T)": 194.7}], "agreement": {"margin": 4.0, "all methods": {"on_each_member's_sign": {"agree": 12, "disagree": 0}, "on_each_pair's_order": {"agree": 59, "disagree": 1, "too_close_to_tell": 6}}, "PBE0-D3(BJ) against ωB97M-V": {"on_each_member's_sign": {"agree": 12, "disagree": 0}, "on_each_pair's_order": {"agree": 62, "disagree": 0, "too_close_to_tell": 4}, "mean_difference": -4.03, "mean_absolute_difference_as_percent_of_the_mean_size": 6.6, "mean_absolute_difference_in_changes_between_members_as_percent_of_their_mean_size": 25.2}, "r²SCAN-D4 against ωB97M-V": {"on_each_member's_sign": {"agree": 12, "disagree": 0}, "on_each_pair's_order": {"agree": 59, "disagree": 1, "too_close_to_tell": 6}, "mean_difference": -16.8, "mean_absolute_difference_as_percent_of_the_mean_size": 13.1, "mean_absolute_difference_in_changes_between_members_as_percent_of_their_mean_size": 36.9}, "ωB97M(2) against ωB97M-V": {"on_each_member's_sign": {"agree": 12, "disagree": 0}, "on_each_pair's_order": {"agree": 63, "disagree": 0, "too_close_to_tell": 3}, "mean_difference": 1.0, "mean_absolute_difference_as_percent_of_the_mean_size": 3.8, "mean_absolute_difference_in_changes_between_members_as_percent_of_their_mean_size": 11.1}, "CCSD(T) against ωB97M-V": {"on_each_member's_sign": {"agree": 12, "disagree": 0}, "on_each_pair's_order": {"agree": 62, "disagree": 0, "too_close_to_tell": 4}, "mean_difference": -2.53, "mean_absolute_difference_as_percent_of_the_mean_size": 4.7, "mean_absolute_difference_in_changes_between_members_as_percent_of_their_mean_size": 17.3}}}]}